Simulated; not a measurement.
{"formula": "Tm3CuO6", "space_group": "P-1", "property": "refractive index and optical absorption", "method": {"name": "r²SCAN by independent particles, moved to HSE06's gap, without excitons, local fields, phonons or spin–orbit coupling", "program": "our DFT code"}, "notes": ["The 4f electrons of Tm are held in the core, so every transition from or to them is missing, and the real crystal can absorb light below these onsets.", "The onsets share the error of HSE06's gap. In our one test on a compound with trivalent Cu, Ag or Au, the mixed-valent AgO, HSE06's gap was a few tenths of an eV narrower than the measured one, though it often overstates other metals' gaps between d levels.", "Coordinates of k are in the reciprocal axes of the conventional cell.", "The remaining notes are on the crystal's structure and ground state.", "Tm is calculated as trivalent, with its 4f electrons held in the core, so their moment and levels are left out. Its PAW file is pslibrary's, regenerated with an added f projector that was set by agreement with VASP.", "Tm's empty 4f level may really lie below the conduction band, and narrow the gap.", "In our tests on oxides and fluorides of Cu or Ag that is beyond divalent, the gap in r²SCAN was typically 45 to 65% narrower than HSE06's, which may itself be too wide."], "caution": "Some of these results are doubtful; see the notes after them.", "values": {"refractive_index_at_long_wavelengths": 2.2, "electronic_permittivity": 4.83, "refractive_index_at_589_nm": 2.39, "refractive_index_at_589_nm_by_polarisation": {"at 36° from a": 1.99, "at 28° from c": 2.52, "at 18° from b": 2.62}, "birefringence_at_long_wavelengths": 0.435, "birefringence_at_589_nm": 0.638, "abbe_number": null, "onset_of_direct_absorption_at_1_per_μm_eV": 2.47, "onset_above_band_gap_eV": 0.32, "onset_of_direct_absorption_at_10_per_μm_eV": 2.86, "direct_absorption_at_589_nm_per_μm": 0, "efficiency_of_an_ideal_solar_cell_0.5_μm_thick_by_direct_absorption_percent": 10.9}, "structure": {"cell": {"a": 3.484, "b": 5.318, "c": 6.755, "alpha": 90.66, "beta": 102.31, "gamma": 91.73}, "sites": [["Tm", "1a", 0, 0, 0], ["Tm", "2i", 0.3904, 0.4663, 0.7313], ["Cu", "1b", 0, 0, 0.5], ["O", "2i", 0.1258, 0.8078, 0.2982], ["O", "2i", 0.1543, 0.2984, 0.3913], ["O", "2i", 0.4768, 0.7423, 0.9755]], "relaxed_in": "r²SCAN", "starting_structure": "a calculated one from the Open Quantum Materials Database"}, "ground_state": {"method": "r²SCAN", "program": "our DFT code", "energy_above_hull_meV_per_atom": 20, "magnetic_order_without_4f_moments": "none"}, "notes_on_the_results": {"notes": ["The shift to HSE06's gap, of 1.18 eV, is probably set by d or f levels. It would then be false for the other transitions, and this spectrum far from the real one.", "Every transition is moved up by 1.18 eV, which makes the least direct gap 2.45 eV, as in HSE06. The band gap in HSE06 is 2.15 eV, and without phonons nothing is absorbed between the two.", "The transition across r²SCAN's least direct gap, at a point near k = (0.04, 0.48, −0.03), is weak: its Kane energy 2|p|²/m is 0.04 eV, as a mean over polarisations. The first transition at that point whose mean Kane energy is 1 eV or more lies 1.89 eV higher.", "Some polarisation reaches 1 per μm at 2.45 eV, and at 2.72 eV all of them do, a spread of 0.27 eV. The first polarisation lies at 42° from c and the last at 38° from a, 87° apart.", "Up to 9 eV, the mean ε₂, smoothed by 0.1 eV, has peaks of 5.2 at 3.3 eV and 2.5 at 6.0 eV.", "The mean index rises by 0.2986 from 656 to 486 nm, for an Abbe number of 4.7, which doesn't count, since the crystal absorbs at or near those wavelengths.", "Sunlight (AM1.5G) offers 11.6 mA/cm² above the band gap of 2.15 eV, of which a film 500 nm thick on a mirror, with no reflection at its front, absorbs 6.5 by direct transitions. With only the radiative loss of a perfect absorber with that gap, a film's efficiency would be 10.9%. With so indirect a gap a real film also absorbs with a phonon's help, as silicon does, and could be far more efficient.", "If this gap lies between the filled and the empty d levels of Cu, HSE06 may overstate it, since in pyrite it sets such levels over 1 eV farther apart than GW does (Zhang and Jiang, 2021, Front. Chem. 9, 747972). The onsets would then be too high, and the index too low.", "In hindsight, the test on AgO probably shows no error of HSE06's."], "on_the_method": {"known_error": "In our test on pyrite, in which so large a shift was set by d levels, this method put the edge of absorption over 1 eV too high."}}, "run_times": {"this_property": ["Our DFT code, HSE06 single point with band energies (10 atoms, 128 k-points, bands at 3 k-points): 4.8 min on 16 vCPUs (Intel Xeon).", "Our DFT code, r²SCAN single point with independent-particle optics (10 atoms, 144 k-points, 88 bands, k·p interpolation between the k-points): 91 s on 4 vCPUs (Intel Xeon).", "Our DFT code, r²SCAN single point with independent-particle optics (10 atoms, 144 k-points, 1 k-point for the optics, 29 empty bands): 51 s on 4 vCPUs (Intel Xeon).", "Together these used 87 vCPU-minutes."]}}